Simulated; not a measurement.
{"formula": "Ba2Sc2O5", "space_group": "Ima2", "property": "piezoelectric response", "method": {"name": "r²SCAN, from the Berry phases and stresses of strained cells, the Born charges and the vibrations at Γ, at 0 K", "program": "dft", "known_error": "In our tests of r²SCAN on three crystals like wurtzite, d₃₃ was 2 to 20% from the measured one, and a soft crystal's coefficients, or those whose electrons' and atoms' parts largely cancel, can be much further off."}, "notes": ["The coefficients are the independent ones of one domain, in Voigt's notation, with x along a and y in the plane of a and b. e is for a held strain, and d for a free crystal. Both change sign in the inverted crystal.", "The remaining notes are on the crystal's structure and ground state.", "The gap in r²SCAN is typically 20 to 30% too narrow, by our tests."], "caution": "The crystal's structure or ground state is in some doubt; see the notes after the results.", "structure": {"cell": {"a": 16.311, "b": 6.064, "c": 5.935}, "sites": [["Ba", "8c", 0.109, 0.0136, 0], ["Sc", "4a", 0, 0, 0.497], ["Sc", "4b", 0.25, 0.5676, 0.0267], ["O", "4b", 0.25, 0.6573, 0.3466], ["O", "8c", 0.0076, 0.7469, 0.2489], ["O", "8c", 0.1372, 0.0493, 0.4856]], "relaxed_in": "r²SCAN", "starting_structure": "a calculated one from the Alexandria database"}, "values": {"largest_longitudinal_e_C_per_m2": 0.49, "largest_longitudinal_d_pC_per_N": 4.4, "largest_shear_d_pC_per_N": 8.6, "size_of_hydrostatic_d_pC_per_N": 1.9, "largest_longitudinal_g_mV_m_per_N": 27.6, "largest_thickness_coupling_k2_percent": 0.9, "largest_shear_thickness_coupling_k2_percent": 1.6, "largest_clamped_film_e31f_C_per_m2": 0.7, "largest_harvesting_figure_GPa": 2.7, "e_C_per_m2": {"e15": -0.33, "e24": -0.07, "e31": -0.66, "e32": -0.1, "e33": 0.1}, "d_pC_per_N": {"d15": -5.9, "d24": -1.4, "d31": -6.7, "d32": 1.9, "d33": 2.9}, "elastic_constants_GPa": {"C11": 157, "C12": 89.7, "C13": 79.8, "C22": 177, "C23": 56.8, "C33": 184, "C44": 48.0, "C55": 56.8, "C66": 56.3}}, "ground_state": {"method": "r²SCAN", "program": "dft", "energy_above_hull_meV_per_atom": 33, "magnetic_order": "none"}, "notes_on_the_results": {"notes": ["The longitudinal e is largest in size along (x, y, z) = (0.83, 0.00, 0.56), at −0.49 C/m². Of that, +0.13 comes from the electrons with the atoms held, and −0.62 from the atoms' shifts.", "A plate's most nearly longitudinal thickness vibration has a coupling k² of up to 0.9%, with the plate's normal along (x, y, z) = (0.86, 0.00, 0.51). Along it, the static permittivity with the cell held is 17.6, and the stiffness against stretching is 173 GPa. A shear thickness vibration's k² is up to 1.6%, with the normal along (x, y, z) = (0.54, 0.00, 0.84). Its motion is along (x, y, z) = (0.84, 0.00, −0.54), with an e of 0.37 C/m² in size and a stiffness at zero field of 47.4 GPa. The static permittivity along that normal is 19.4.", "In a film that its substrate holds in the plane, the transverse coefficient e₃₁,f, which is the charge on its faces for a stretch in the plane, is up to 0.70 C/m² in size, with the film's normal along c. With that normal, e₃₁,f is −0.70 C/m² for a stretch along (x, y, z) = (1.00, 0.00, 0.00), against −0.14 for one across that. Of the −0.70, +0.25 comes from the electrons with the atoms held, and −0.95 from the atoms' shifts, to which the vibration at 119 cm⁻¹ (61% Ba, 22% O and 17% Sc, by kinetic energy) gives −0.54. The harvesting figure e₃₁,f²/ε is up to 2.7 GPa, with the normal along c, where the film's relative permittivity is 20.6.", "In size, the largest longitudinal d is 4.4 pC/N, along (x, y, z) = (0.85, 0.00, 0.52). The largest voltage coefficient g of a plate with electrodes on its faces, which is d over the free crystal's permittivity, both along its normal, is 27.6 mV m/N, along (x, y, z) = (0.87, 0.00, 0.50). The largest shear coefficient of any cut is 8.6 pC/N in size, with the field along (x, y, z) = (0.52, 0.00, 0.85), and the shear in a plane that contains the field. The hydrostatic coefficient, which is the polarisation that an equal pressure on all sides gives, is 1.9 pC/N in size. For a field along the polar axis, in whichever sense gives the larger result, the least of the three principal strain coefficients is −2.9 pC/N.", "The remaining notes are on the crystal's structure and ground state.", "Another structure of this formula, one from the Materials Project in space group Pbam, lies 15 meV per atom below the crystal."]}, "run_times": {"this_property": ["r²SCAN DFPT Γ-point phonons, permittivity and Born charges with their ground state (18 atoms, 32 k-points, further k-points of its own for the field's response): 61 s on 16 vCPUs (Intel Xeon).", "r²SCAN single point with Berry-phase polarisation (18 atoms, 5×5×5 k-mesh): 28 s on 4 vCPUs (AMD EPYC).", "r²SCAN single point with Berry-phase polarisation, 6 runs (18 atoms, 5×5×5 k-mesh): 12 to 26 s each on 16 vCPUs, summing to 97 s.", "Together these used 44 vCPU-minutes."]}}